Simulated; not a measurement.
{"fragment": "SiH3SiHSiH3", "formula": "Si3H7", "covered_by": "Si*, 14 in the cell, or 14.4 a nm²", "face": "CsCl-type RuSi(110)", "about": "Part of a network of reactions for the thermal atomic layer deposition of RuSi on itself. The slab was cut from the crystal at rev-vdW-DF2's lattice (a = 2.931 Å), and is 6.3 Å thick, with its lowest 50% of atoms held and Ru and Si outermost. In rev-vdW-DF2 it had the lowest surface energy of 8 endings of 5 low-index faces that aren't polar, each in its smallest cell, at chemical potentials midway between those of the film's equilibria with its two neighbouring solids. In rev-vdW-DF2's tests of this slab with Cl, CO and an adatom, a finer k-mesh than the energies' moved an energy of adsorption by up to 0.03 eV (1.5%), a wider cell (where the site was the same) by 0.02 eV (1.1%), and more held layers by 0.04 eV (2.2%), where the percentages are of those energies' mean size. The film is taken to be this form of the crystal, though it may grow in another, or be amorphous.", "method": "Plane-wave PAW DFT in our DFT code. rev-vdW-DF2 made the structures and vibrations, from starts that learned potentials proposed, and r²SCAN+rVV10, optB88-vdW and RPBE are single points on those structures. optB88-vdW is close kin to rev-vdW-DF2, so their agreement shows little. RPBE has no dispersion, so it binds large fragments too weakly, to the slab and to each other. A star marks what is adsorbed. Energies are electronic, with no zero-point energy unless they say so. PET-MAD ran with D3 dispersion. The slab is Ru32Si32, with its lowest 32 atoms held, in a cell of 0.97 nm² by 27.5 Å, with a dipole correction. Its k-mesh is 2×2 shifted for structures and 3×3 for energies, which are extrapolated from a Gaussian smearing of 0.2 eV. Each energy had a search for lower electronic states. rev-vdW-DF2's also tested for a magnet, and the other methods have spin only where it found one. In a bond or a structure the slab's atoms are marked (s) and the layer's (l), and z is from the slab's highest atom under the layer alone. Atoms count as bonded within 1.22 times the sum of their covalent radii plus 0.1 Å, and hollows of different stacking aren't told apart. Wavenumbers are with the slab held still, so by the reduced mass the stretch of a bond to one of its atoms is too low, by up to about half where that atom is much the lighter. The layer is held still too, so the stretch of a heavy atom's bond to one of its light atoms can be several times too low. The layer serves as the surface. Its atoms stay near their places in the lowest arrangement found in which all touch the slab, and none of the slab's moves by over about 1.8 Å. Each energy is taken against that layer alone. Whatever the equation names is added to the whole layer. Whether such a layer would form, or last at a process's temperature, isn't tested here.", "the_layer_alone_in_rev-vdW-DF2": {"copies_by_their_bonds": {"Si to 1 Ru and 1 Si": 10, "Si to 2 Ru and 1 Si": 4}, "contacts_of_bonding_length_between_copies": {"Si–Si": 22}}, "known_errors": ["Against 9 binding energies of H, O and small molecules on Ru, Rh and Ir, derived from measurements, the mean absolute error was 0.33 eV (29% of the mean size) in rev-vdW-DF2, 0.49 (43%) in r²SCAN+rVV10, 0.33 (29%) in optB88-vdW and 0.29 (25%) in RPBE. In rev-vdW-DF2, all of them were too strong. RPBE's error is mostly that of NH₃ and two alkanes, which it binds too weakly or not at all. In rev-vdW-DF2, 7 differences between them of over 0.2 eV (0.61 on average) were 25% off, and 100% had the right sign. So rev-vdW-DF2 missed our pass mark (0.2 eV and 25%, with differences under 50% off and 85% right in sign). Trends between faces are barely tested. No measured case had a halogen, a precursor or a large ligand, or was on Mo or a compound.", "That check is of clean faces. Among spectators only two values were checked, water's binding among O on Ru and CO's barrier to burning among O on Rh (with 0.44 of a layer, against the measured 0.5), and the mean absolute error was 0.18 eV (20% of the mean size) in rev-vdW-DF2, 0.33 (37%) in r²SCAN+rVV10, 0.18 (21%) in optB88-vdW and 0.27 (30%) in RPBE. These are too few for a pass.", "A lower arrangement may exist. A fragment that is no step's reactant has seldom had such a start.", "Of 161 random states and tops on covered faces, a search twice as long from another seed found one lower by over 0.1 eV for 29 (18%), by 1.12 eV at most, and only a higher one for 25. It found one for 1 of the 2 that had none.", "In 14 random cases with no spin in the narrower cells, VASP's r²SCAN+rVV10 gave the saddles' heights over their two ends within 0.008 eV of this program's on average (1.0% of their mean size), and 0.04 eV at worst."], "search": "The learned potential PET-MAD relaxed 112 starts, and then 64 changes to the lowest. Another learned potential relaxed the lowest again, with more starts. DFT relaxed 5 of the proposed structures.", "reaction": "3 SiH4(g) → SiH3SiHSiH3* + 2.5 H2(g)", "its_energy_eV": {"covered": {"rev-vdW-DF2": -0.66, "r²SCAN+rVV10": -0.56, "optB88-vdW": -0.81, "RPBE": 0.16, "range": "0.97 eV, 177% of their mean size (0.25 eV without RPBE)", "signs": "differ, but only by RPBE's"}, "clean": {"rev-vdW-DF2": -3.13, "r²SCAN+rVV10": -3.45, "optB88-vdW": -2.6, "RPBE": -1.67}}, "rise_from_the_clean_face_eV": {"rev-vdW-DF2": 2.47, "r²SCAN+rVV10": 2.9, "optB88-vdW": 1.8, "RPBE": 1.83, "range": "1.10 eV, 49% of their mean size (1.10 eV without RPBE)", "signs": "agree"}, "in_rev-vdW-DF2": {"bonded": "Si to 1 Si", "bonded_on_the_clean_face": "Si to 2 Ru and 1 Si (×2); H to 1 Ru (×3); Si to 2 Ru", "bonds_to_the_slab_Å": {"Si5–Si(l)": [2.36]}, "own_bonds_Å": {"Si1–H2": 1.5, "Si1–H3": 1.5, "Si1–H4": 1.5, "Si1–Si5": 2.35, "Si5–H6": 1.51, "Si5–Si7": 2.35, "Si7–H8": 1.5, "Si7–H9": 1.5, "Si7–H10": 1.5}, "bader_charge_e": -0.05, "bader_charges_e": {"Si1": 1.93, "Si5": 0.63, "Si7": 1.92}, "work_function_eV": {"the_layer_alone": 4.31, "with_it": 4.43}, "wavenumbers_cm-1": "37 44 52 91 97 116 141 153 243 383 411 428 477 485 537 630 666 824 853 902 909 912 915 2079 2122 2128 2130 2138 2142 2146", "structure_Å": "Si1 0.00 0.00 5.90; H2 0.43 1.27 5.24; H3 0.96 -1.08 5.52; H4 0.06 0.20 7.38; Si5 -2.18 -0.56 5.22; H6 -2.60 -1.83 5.92; Si7 -3.68 1.13 5.85; H8 -5.07 0.79 5.41; H9 -3.29 2.42 5.20; H10 -3.69 1.33 7.33; Si(l) -2.30 -0.90 2.89"}, "doubts": ["Some of these results are doubtful; see the notes after them."], "notes_on_the_results": {"doubts": ["SiH3SiHSiH3* moves an atom of the slab or the layer by 0.82 Å, so it doesn't simply lie on the face as that was cut.", "In rev-vdW-DF2 1 of 6 starts of SiH3SiHSiH3* on the clean face didn't stay as they were. The lowest of those became SiH3SiHSiH2* + H*, 0.81 eV above the given state, which may be short-lived."]}, "run_times": ["a search for a fragment's layers with the learned potential PET-MAD (84 atoms): 1,604 s on 16 vCPUs (AMD EPYC).", "anneals by molecular dynamics, and relaxations with a learned potential, and not DFT (78 atoms): 102 s on one shared H100.", "relaxations with a learned potential, and not DFT, 2 runs (78 to 88 atoms): 2 to 7 s each on one shared H100.", "rev-vdW-DF2 relaxation of a slab in our DFT code, 10 runs (78 to 88 atoms): 53 to 217 s each on 16 vCPUs (AMD EPYC, Intel Xeon).", "rev-vdW-DF2 single point on a slab in our DFT code, with a search for lower electronic states, 4 runs (78 to 88 atoms): 35 to 285 s each on 16 vCPUs (AMD EPYC, Intel Xeon).", "a search for a fragment's poses with the learned potential PET-MAD (88 atoms): 422 s on 16 vCPUs (Intel Xeon).", "r²SCAN+rVV10 single point on a slab in our DFT code, with a search for lower electronic states, 2 runs (78 to 88 atoms): 120 to 134 s each on 16 vCPUs (AMD EPYC, Intel Xeon).", "optB88-vdW single point on a slab in our DFT code, with a search for lower electronic states, 2 runs (78 to 88 atoms): 30 to 39 s each on 16 vCPUs (AMD EPYC).", "RPBE single point on a slab in our DFT code, with a search for lower electronic states, 2 runs (78 to 88 atoms): 29 to 36 s each on 16 vCPUs (AMD EPYC).", "rev-vdW-DF2 force constants of an adsorbate by finite differences in our DFT code, 2 runs (88 atoms): 326 to 405 s each on 16 vCPUs (AMD EPYC, Intel Xeon)."]}